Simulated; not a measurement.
{"formula": "AgHfVO5", "space_group": "C2/c", "property": "elastic stiffness", "method": {"name": "r²SCAN, from the stresses under small strains with the atoms relaxed, at 0 K", "program": "dft", "known_error": "In our tests of r²SCAN on semiconductors and insulators without moments, the bulk modulus was typically 6% from the measured one (167 crystals), and the shear modulus 4%, mostly too high (57)."}, "notes": ["The values leave out spin–orbit coupling.", "The remaining notes are on the crystal's structure and ground state.", "r²SCAN puts Cu's and Ag's filled d levels too high, so such a compound's gap is typically 0.8 to 1.5 eV too narrow, and can close."], "caution": "Some of these results are doubtful; see the notes after them.", "structure": {"cell": {"a": 7.378, "b": 8.883, "c": 7.685, "beta": 115.1}, "sites": [["Ag", "4e", 0, 0.3214, 0.25], ["Hf", "4a", 0, 0, 0], ["V", "4e", 0, 0.6659, 0.25], ["O", "4e", 0, 0.0713, 0.25], ["O", "8f", 0.0748, 0.2202, 0.6141], ["O", "8f", 0.1947, 0.4461, 0.8965]], "relaxed_in": "r²SCAN", "starting_structure": "a calculated one from the Alexandria database"}, "values": {"bulk_modulus_GPa": null, "shear_modulus_GPa": null, "young_modulus_GPa": null, "poisson_ratio": null, "elastically_stable": null, "elastic_constants_GPa": null, "density_g_per_cm3": 6.08}, "ground_state": {"method": "r²SCAN", "program": "dft", "energy_above_hull_meV_per_atom": 33, "magnetic_order": "none"}, "notes_on_the_results": {"notes": ["A strain of about 1% moves atoms by up to 0.35 Å, and that cell ends about 2 meV per atom below the relaxed crystal. So the crystal is unstable, or only a small barrier keeps it from a lower structure, and there are no reliable elastic constants. Atoms of the site Ag move furthest, one of them roughly along [201], under the strain ε₂ = +1%, ε₄ = −1.5% (x along a and y in the plane of a and b).", "A linear fit to the stresses all the same gives, in GPa, C₁₁ = 51.5, C₁₂ = 54.7, C₁₃ = 26.2, C₂₂ = 187, C₂₃ = 69.2, C₃₃ = 156, C₄₄ = −23.3, C₅₅ = 49.6, C₆₆ = 5.7, C₁₅ = 21.0, C₂₅ = 21.8, C₃₅ = −18.2, C₄₆ = −27.4 (atoms relaxed under strains of about 1%, x along a and y in the plane of a and b). By those the crystal would be mechanically unstable, but such a fit can't show that it is. These numbers may be far off, and don't count as results.", "That fit includes the lower structure's stress, so its numbers aren't this crystal's."]}, "run_times": {"this_property": ["r²SCAN relaxation in a fixed cell for the elastic constants, 8 runs (16 atoms, 100 k-points): from 15 s (5 steps) to 42 s (9 steps) on 16 vCPUs (AMD EPYC), summing to 3.9 min."]}}